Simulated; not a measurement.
{"formula": "BaLaRh2Sb2", "space_group": "P-3m1", "property": "Mössbauer parameters", "of": {"nucleus": "121Sb"}, "method": {"name": "r²SCAN+rVV10", "program": "dft", "known_error": "In our tests its isomer shifts missed 16 measured ones by 0.5 mm/s on average, and its quadrupole couplings missed 83 measured ones of various elements, three of them Sb's, by 10% in the median."}, "notes": ["The parameters are for atoms at rest. Velocities are for the γ ray of 37.13 keV. The coupling is eQVzz, for the ground level's tabulated quadrupole moment Q of −543 mb (Stone, IAEA, INDC(NDS)-0833, 2021).", "The hyperfine field rests on the calculated magnetic order, leaves out its orbital and dipolar parts, and isn't given as a value. At Sb in Pd₂MnSb it was 15% too large (Phys. Rev. C 13, OSTI 7362589).", "The isomer shift is against InSb, from the density at the nucleus by a straight line that is fitted to the measured shifts of 16 sites. In our tests that line put InSb itself at +0.47 mm/s, and not at zero. How well it ranks similar crystals hasn't been tested.", "Spin–orbit coupling is left out, which can move the gradients at and beside Sb. In our tests it moved some heavy elements' by next to nothing, and Bi's in Bi₂Se₃ by over half.", "The gradients are those of the magnetic state, whose order, uneven filling of the orbitals or slight distortion can give a site a gradient or an asymmetry that the structure's symmetry forbids."], "caution": "Some of these results are doubtful; see the notes after them.", "values": {"sites": {"Sb": {"isomer_shift_mm_per_s": 1.59, "quadrupole_coupling_mm_per_s": -0.7, "contact_hyperfine_field_T": null}}}, "structure": {"cell": {"a": 4.492, "c": 9.211}, "sites": [["Ba", "1a", 0, 0, 0], ["La", "1b", 0, 0, 0.5], ["Rh", "2d", "1/3", "2/3", 0.2804], ["Sb", "2d", "1/3", "2/3", 0.7365]], "relaxed_in": "r²SCAN+rVV10", "starting_structure": "a calculated one from the Alexandria database"}, "ground_state": {"method": "r²SCAN+rVV10", "program": "dft", "energy_above_hull_meV_per_atom": 95, "magnetic_order": "antiferromagnetic"}, "notes_on_the_results": {"notes": ["At Sb, a coarser mesh of k-points changes the quadrupole coupling by 0.21 mm/s.", "So its gradient, in 10²¹ V/m², isn't given as a value: Vzz = +1.59 along c and η = 0.", "At Sb the calculation gives a contact hyperfine field of size 3.0 T.", "By Löwdin's projections, Sb's valence shell holds 1.49 s and 3.58 p electrons, of which the p orbital along the axis of Vzz holds 1.24 electrons, and the two across it 1.17 each on average. These counts move charge from anions to cations, so they compare only between sites with like neighbours, and to about 0.03 electron. In our tests an imbalance of under 0.2 electron followed the gradient poorly. In a few test crystals an s electron was worth about −19 mm/s of shift, and a p electron +1.", "The remaining notes are on the crystal's structure and ground state.", "DFT often gives a metal weak moments that the real one lacks, so this one's may not be real."]}, "run_times": {"this_property": ["r²SCAN+rVV10 single point with electric field gradients, 2 runs (12 atoms, spin-polarised): 29 s (784 k-points) and 30 s (288 k-points) on 16 vCPUs (AMD EPYC).", "r²SCAN+rVV10 single point (12 atoms, 288 k-points, spin-polarised): 33 s on 16 vCPUs (AMD EPYC).", "Together these used 25 vCPU-minutes."]}}